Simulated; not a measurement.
{"material": "amorphous AlN on 3C-SiC", "family": "amorphous insulators on silicon, germanium and other cubic channels", "design": {"channel": "3C-SiC", "host": "Al", "guest": null, "share": 0.4, "nitrogen": 1}, "what": "one periodic stack of amorphous AlN and 3C-SiC(001), with two interfaces", "formula": "Al62C60N74O2Si70", "method": "A stack is periodic, with two abrupt interfaces on 3C-SiC(001), and has no native oxide, interlayer, hydrogen or fixed charge. Both of the channel's faces end in Si. The insulator has just enough extra anions to take the electrons of the faces' cut bonds. The insulator was melted and quenched between the faces by the learned potential PET-MAD, with every mass set to 25 u, under restraints that keep the channel whole, its back bonds free of anions, the anions apart and the film unpolarised. Then r²SCAN relaxed it for up to about eight steps at one k-point, with the channel's inner planes held, and lined up the two sides by the potentials at their atoms. The insulator's edges are medians over 6 cells of the glass alone, which PET-MAD quenched and r²SCAN relaxed. They are from PBE0 with 1/ε∞ of exact exchange, in one snapshot of PET-MAD's zero-point and 300 K vibrations. The channel's edges are HSE06's at r²SCAN's lattice, with the valence edge raised as spin–orbit coupling raises r²SCAN's. The code is our DFT code, but for the channel's lattice and spin–orbit shift and the glass's ε∞, which are VASP's.", "check_against_measurements": {"summary": "This method failed its check, against internal photoemission from one group on 12 channels and photoemission from seven groups on silicon. Between channels, a change in the insulator's conduction edge over the channel's valence edge was 0.68 eV off (root mean square), where 0.5 was allowed and predicting no change gives 0.70. A change of insulator was 0.69 eV off for electrons, against 0.64, and 0.87 for holes, against 0.92. Without silica, both were about twice as far off as predicting no change. Against internal photoemission, the conduction edges of insulators other than silica lay 0.5 eV too low on silicon, on average, and 0.5 eV too high on germanium. Barriers for holes were 0.7 eV too high on average, and Al₂O₃'s and HfO₂'s on silicon 0.9 to 2.3 eV too high. Nine of the alloy channels weren't compared, SiGe among them. The channel's gap, which the barrier for electrons subtracts, is unchecked, as are the density, the permittivity and the bonds.", "properties": {}}, "caveats": ["The potential feels no long-range field, and it sets where the ions near the interface end up, and so the interface's dipole. Melting eight pairs again in r²SCAN moved their mean barriers by up to 0.7 eV, and the standard errors leave that out.", "A stack has a gap if r²SCAN gives it over 0.3 eV at its one k-point. The others are averaged in, and the mean is unsound if they are the majority.", "By our own rule, a cell is partly crystallised if its cations' strongest Bragg peak is over half a perfect crystal's. Glassy ones have 0.15 to 0.4 of it, and some lie between.", "The hybrid's gaps of these glasses can miss those of real films by about 2 eV either way. Silica's is 9.9 eV against a measured 8.9 (Afanas'ev and Stesmans, 2000)."], "this_stack": {"electron_barrier_ev": 2.029, "hole_barrier_ev": -0.612, "r2scan_gap_at_one_k_point_ev": 0.756}, "mean_of_all_stacks": {"electron_barrier_ev": 1.843, "hole_barrier_ev": -0.426, "percent_with_a_gap": 70.0}, "partly_crystallised": false, "strongest_bragg_peak_of_the_cations": 0.412, "mean_atom_of_the_channel_faces": {"bonds_to_insulator_anions": 2.0, "bonds_to_insulator_cations": 0.0, "bonds_along_the_face": 0.0, "share_with_under_four_bonds": 0.0}, "largest_force_left_ev_angstrom": 0.086, "quench_ps": 13.8, "structure_from_learned_potential": {"lattice_angstrom": [[8.708, 4.354, 0.0], [-4.354, 8.708, 0.0], [0.0, 0.0, 31.66]], "sites_fractional": [["Si", 0.9827, 0.0015, 0.4157], ["Si", 0.2948, 0.0973, 0.4111], ["Si", 0.1981, 0.395, 0.4131], ["Si", 0.5037, 0.5024, 0.4174], ["Si", 0.4016, 0.8005, 0.4149], ["Si", 0.6935, 0.9061, 0.4152], ["Si", 0.5963, 0.2026, 0.41], ["Si", 0.8963, 0.3021, 0.4118], ["Si", 0.7908, 0.6019, 0.4158], ["Si", 0.0986, 0.6979, 0.4136], ["C", 0.2477, 0.2488, 0.3777], ["C", 0.3433, 0.9449, 0.379], ["C", 0.4491, 0.6494, 0.3811], ["C", 0.5469, 0.357, 0.379], ["C", 0.6452, 0.0497, 0.3774], ["C", 0.7481, 0.753, 0.3811], ["C", 0.8482, 0.4567, 0.3797], ["C", 0.9471, 0.1489, 0.3782], ["C", 0.0441, 0.8496, 0.3814], ["C", 0.1502, 0.5497, 0.38], ["Si", 0.0968, 0.1989, 0.3439], ["Si", 0.1953, 0.8986, 0.3444], ["Si", 0.3011, 0.6003, 0.3447], ["Si", 0.3994, 0.3013, 0.344], ["Si", 0.497, 0.9985, 0.3439], ["Si", 0.5994, 0.7002, 0.3451], ["Si", 0.6989, 0.4022, 0.3444], ["Si", 0.7972, 0.099, 0.3439], ["Si", 0.8966, 0.7996, 0.3448], ["Si", 0.9986, 0.5009, 0.3443], ["C", 0.15, 0.05, 0.3094], ["C", 0.45, 0.15, 0.3094], ["C", 0.35, 0.45, 0.3094], ["C", 0.65, 0.55, 0.3094], ["C", 0.55, 0.85, 0.3094], ["C", 0.85, 0.95, 0.3094], ["C", 0.75, 0.25, 0.3094], ["C", 0.05, 0.35, 0.3094], ["C", 0.95, 0.65, 0.3094], ["C", 0.25, 0.75, 0.3094], ["Si", 0.0, 0.0, 0.275], ["Si", 0.3, 0.1, 0.275], ["Si", 0.2, 0.4, 0.275], ["Si", 0.5, 0.5, 0.275], ["Si", 0.4, 0.8, 0.275], ["Si", 0.7, 0.9, 0.275], ["Si", 0.6, 0.2, 0.275], ["Si", 0.9, 0.3, 0.275], ["Si", 0.8, 0.6, 0.275], ["Si", 0.1, 0.7, 0.275], ["C", 0.25, 0.25, 0.2407], ["C", 0.35, 0.95, 0.2407], ["C", 0.45, 0.65, 0.2407], ["C", 0.55, 0.35, 0.2407], ["C", 0.65, 0.05, 0.2407], ["C", 0.75, 0.75, 0.2407], ["C", 0.85, 0.45, 0.2407], ["C", 0.95, 0.15, 0.2407], ["C", 0.05, 0.85, 0.2407], ["C", 0.15, 0.55, 0.2407], ["Si", 0.1, 0.2, 0.2063], ["Si", 0.2, 0.9, 0.2063], ["Si", 0.3, 0.6, 0.2063], ["Si", 0.4, 0.3, 0.2063], ["Si", 0.5, 1.0, 0.2063], ["Si", 0.6, 0.7, 0.2063], ["Si", 0.7, 0.4, 0.2063], ["Si", 0.8, 0.1, 0.2063], ["Si", 0.9, 0.8, 0.2063], ["Si", 1.0, 0.5, 0.2063], ["C", 0.15, 0.05, 0.1719], ["C", 0.45, 0.15, 0.1719], ["C", 0.35, 0.45, 0.1719], ["C", 0.65, 0.55, 0.1719], ["C", 0.55, 0.85, 0.1719], ["C", 0.85, 0.95, 0.1719], ["C", 0.75, 0.25, 0.1719], ["C", 0.05, 0.35, 0.1719], ["C", 0.95, 0.65, 0.1719], ["C", 0.25, 0.75, 0.1719], ["Si", 0.0, 0.0, 0.1375], ["Si", 0.3, 0.1, 0.1375], ["Si", 0.2, 0.4, 0.1375], ["Si", 0.5, 0.5, 0.1375], ["Si", 0.4, 0.8, 0.1375], ["Si", 0.7, 0.9, 0.1375], ["Si", 0.6, 0.2, 0.1375], ["Si", 0.9, 0.3, 0.1375], ["Si", 0.8, 0.6, 0.1375], ["Si", 0.1, 0.7, 0.1375], ["C", 0.25, 0.25, 0.1031], ["C", 0.35, 0.95, 0.1031], ["C", 0.45, 0.65, 0.1031], ["C", 0.55, 0.35, 0.1031], ["C", 0.65, 0.05, 0.1031], ["C", 0.75, 0.75, 0.1031], ["C", 0.85, 0.45, 0.1031], ["C", 0.95, 0.15, 0.1031], ["C", 0.05, 0.85, 0.1031], ["C", 0.15, 0.55, 0.1031], ["Si", 0.1004, 0.2001, 0.0691], ["Si", 0.2005, 0.9007, 0.0689], ["Si", 0.3005, 0.6013, 0.0691], ["Si", 0.4012, 0.3007, 0.069], ["Si", 0.501, 0.0009, 0.069], ["Si", 0.6009, 0.701, 0.0692], ["Si", 0.7008, 0.4006, 0.0692], ["Si", 0.8004, 0.1004, 0.0691], ["Si", 0.9003, 0.8009, 0.0691], ["Si", 0.0001, 0.5005, 0.0692], ["C", 0.152, 0.0511, 0.0338], ["C", 0.4538, 0.152, 0.0339], ["C", 0.3525, 0.4523, 0.0342], ["C", 0.6535, 0.552, 0.0345], ["C", 0.553, 0.8515, 0.0344], ["C", 0.8518, 0.9512, 0.0343], ["C", 0.7518, 0.2513, 0.0344], ["C", 0.0511, 0.3508, 0.0343], ["C", 0.9512, 0.6509, 0.0344], ["C", 0.2518, 0.7515, 0.0337], ["Si", 0.0012, 0.0024, 0.0002], ["Si", 0.3039, 0.1024, 0.0009], ["Si", 0.202, 0.402, 0.0013], ["Si", 0.5052, 0.5018, 0.0011], ["Si", 0.4045, 0.8029, 0.0007], ["Si", 0.7029, 0.9015, 0.0001], ["Si", 0.6054, 0.2005, 0.9997], ["Si", 0.9005, 0.3017, 0.0006], ["Si", 0.8025, 0.6033, 0.0002], ["Si", 0.0998, 0.7018, 0.0007], ["Al", 0.9555, 0.9956, 0.7217], ["N", 0.228, 0.5667, 0.6656], ["O", 0.7183, 0.5682, 0.7535], ["Al", 0.2166, 0.4501, 0.8641], ["Al", 0.1071, 0.2109, 0.9301], ["N", 0.8306, 0.971, 0.4462], ["N", 0.4622, 0.7771, 0.6761], ["Al", 0.4404, 0.4706, 0.5692], ["N", 0.133, 0.9987, 0.7428], ["Al", 0.835, 0.6436, 0.5918], ["N", 0.4832, 0.1633, 0.9015], ["Al", 0.627, 0.2132, 0.8647], ["Al", 0.5141, 0.9672, 0.4926], ["N", 0.0778, 0.2704, 0.6589], ["N", 0.2532, 0.2385, 0.518], ["N", 0.5877, 0.1464, 0.508], ["Al", 0.9943, 0.5028, 0.7817], ["N", 0.1368, 0.4163, 0.8138], ["N", 0.3458, 0.6049, 0.836], ["Al", 0.2652, 0.5451, 0.7877], ["N", 0.9243, 0.2086, 0.5067], ["Al", 0.5964, 0.1864, 0.566], ["Al", 0.9308, 0.3663, 0.6296], ["Al", 0.7735, 0.7491, 0.7652], ["N", 0.435, 0.6001, 0.5249], ["N", 0.5964, 0.8292, 0.5308], ["Al", 0.7456, 0.5711, 0.6952], ["N", 0.6475, 0.5643, 0.4487], ["Al", 0.4671, 0.3731, 0.7175], ["Al", 0.4906, 0.5013, 0.8603], ["N", 0.5716, 0.8613, 0.8983], ["N", 0.2823, 0.7777, 0.5922], ["Al", 0.9488, 0.1483, 0.5618], ["N", 0.2549, 0.2539, 0.9708], ["N", 0.9804, 0.4563, 0.7254], ["N", 0.1077, 0.519, 0.5138], ["Al", 0.8965, 0.8067, 0.651], ["Al", 0.6036, 0.7067, 0.9265], ["Al", 0.4084, 0.7861, 0.5468], ["Al", 0.412, 0.606, 0.6891], ["Al", 0.2915, 0.0812, 0.5556], ["N", 0.0476, 0.8502, 0.9707], ["N", 0.6216, 0.043, 0.6722], ["N", 0.3483, 0.135, 0.775], ["Al", 0.0807, 0.8386, 0.7762], ["Al", 0.9026, 0.7998, 0.9259], ["N", 0.1088, 0.048, 0.582], ["Al", 0.2706, 0.7693, 0.8526], ["Al", 0.5172, 0.1921, 0.7917], ["N", 0.6432, 0.5509, 0.8959], ["Al", 0.306, 0.6034, 0.934], ["N", 0.3516, 0.4406, 0.4479], ["N", 0.1424, 0.047, 0.4458], ["N", 0.3576, 0.9544, 0.9708], ["N", 0.5565, 0.3547, 0.9707], ["Al", 0.4083, 0.2964, 0.931], ["Al", 0.2858, 0.0932, 0.7193], ["Al", 0.0952, 0.208, 0.4791], ["Al", 0.506, 0.0034, 0.927], ["Al", 0.6324, 0.8437, 0.6691], ["N", 0.8956, 0.8963, 0.7704], ["N", 0.0529, 0.827, 0.5173], ["N", 0.1133, 0.6565, 0.7673], ["Al", 0.7844, 0.0835, 0.6402], ["N", 0.7795, 0.7596, 0.6999], ["Al", 0.952, 0.2863, 0.7054], ["N", 0.4574, 0.6526, 0.9706], ["Al", 0.6972, 0.1817, 0.7092], ["N", 0.1461, 0.0534, 0.9072], ["N", 0.8158, 0.5876, 0.531], ["Al", 0.2038, 0.9068, 0.9339], ["Al", 0.9853, 0.3208, 0.8428], ["N", 0.3447, 0.508, 0.7378], ["Al", 0.8122, 0.1005, 0.9271], ["N", 0.2454, 0.7396, 0.4476], ["N", 0.8634, 0.9516, 0.8934], ["Al", 0.1631, 0.3805, 0.5516], ["Al", 0.2453, 0.3695, 0.6511], ["Al", 0.4186, 0.2505, 0.4848], ["N", 0.8526, 0.4526, 0.9701], ["N", 0.953, 0.1547, 0.9702], ["N", 0.5679, 0.4906, 0.6799], ["N", 0.6588, 0.0506, 0.9699], ["N", 0.0113, 0.7207, 0.6082], ["N", 0.8186, 0.5211, 0.6363], ["Al", 0.2795, 0.5726, 0.4869], ["Al", 0.9138, 0.4096, 0.5255], ["N", 0.2757, 0.0142, 0.6635], ["Al", 0.0348, 0.9998, 0.8637], ["N", 0.0711, 0.3633, 0.8976], ["N", 0.1605, 0.8996, 0.8276], ["N", 0.7696, 0.0875, 0.5812], ["N", 0.0516, 0.3408, 0.4395], ["Al", 0.4421, 0.1144, 0.6479], ["N", 0.5427, 0.8611, 0.4435], ["N", 0.8627, 0.1545, 0.738], ["Al", 0.108, 0.0808, 0.6413], ["N", 0.0021, 0.1388, 0.8244], ["N", 0.7893, 0.2666, 0.661], ["N", 0.9461, 0.9896, 0.6621], ["N", 0.9261, 0.6411, 0.899], ["N", 0.7322, 0.7438, 0.8236], ["O", 0.9487, 0.652, 0.4435], ["N", 0.9863, 0.3388, 0.5752], ["Al", 0.1848, 0.6217, 0.6117], ["N", 0.4477, 0.0919, 0.5903], ["N", 0.7376, 0.8038, 0.6157], ["N", 0.7696, 0.2573, 0.9009], ["N", 0.1502, 0.5504, 0.9707], ["N", 0.8535, 0.4489, 0.8201], ["N", 0.6058, 0.287, 0.7481], ["N", 0.3707, 0.2569, 0.6821], ["Al", 0.7705, 0.1364, 0.4796], ["Al", 0.6942, 0.9127, 0.5721], ["Al", 0.6893, 0.4183, 0.7868], ["Al", 0.7068, 0.4051, 0.9283], ["Al", 0.6321, 0.6469, 0.5048], ["Al", 0.1443, 0.5529, 0.7167], ["Al", 0.9796, 0.6637, 0.5041], ["N", 0.3573, 0.4508, 0.9041], ["N", 0.4414, 0.1478, 0.4377], ["Al", 0.8463, 0.0755, 0.7925], ["Al", 0.3371, 0.8531, 0.6431], ["Al", 0.1014, 0.8524, 0.5723], ["N", 0.2515, 0.7538, 0.9085], ["Al", 0.6611, 0.4074, 0.6356], ["Al", 0.6932, 0.9018, 0.8536], ["Al", 0.1868, 0.8937, 0.4834], ["N", 0.743, 0.257, 0.437], ["N", 0.3372, 0.9392, 0.5159], ["N", 0.5575, 0.3538, 0.829], ["N", 0.6703, 0.0775, 0.8228], ["Al", 0.1806, 0.076, 0.7956], ["N", 0.7523, 0.7521, 0.9694], ["Al", 0.7979, 0.6016, 0.8562], ["N", 0.2716, 0.4459, 0.5942], ["N", 0.5857, 0.3678, 0.5839], ["Al", 0.9991, 0.5048, 0.9283]]}, "structure_after_r2scan": {"lattice_angstrom": [[8.708, 4.354, 0.0], [-4.354, 8.708, 0.0], [0.0, 0.0, 31.66]], "sites_fractional": [["Si", 0.9858, 1.0, 0.4148], ["Si", 0.2964, 0.0979, 0.4105], ["Si", 0.1998, 0.3959, 0.4121], ["Si", 0.502, 0.5019, 0.4163], ["Si", 0.4016, 0.7998, 0.414], ["Si", 0.6947, 0.9046, 0.414], ["Si", 0.5974, 0.203, 0.4096], ["Si", 0.898, 0.3006, 0.4114], ["Si", 0.7919, 0.6001, 0.4152], ["Si", 0.0996, 0.6967, 0.4128], ["C", 0.2483, 0.2485, 0.377], ["C", 0.344, 0.9454, 0.3785], ["C", 0.4496, 0.6497, 0.38], ["C", 0.5477, 0.3565, 0.3783], ["C", 0.6459, 0.0495, 0.3769], ["C", 0.7494, 0.7513, 0.3803], ["C", 0.849, 0.4552, 0.3792], ["C", 0.9486, 0.1477, 0.3777], ["C", 0.0452, 0.8484, 0.3806], ["C", 0.1494, 0.5496, 0.3788], ["Si", 0.0977, 0.1991, 0.3438], ["Si", 0.196, 0.8987, 0.3444], ["Si", 0.301, 0.6003, 0.3446], ["Si", 0.3998, 0.301, 0.344], ["Si", 0.4973, 0.9987, 0.3439], ["Si", 0.5996, 0.7, 0.345], ["Si", 0.6993, 0.4018, 0.3444], ["Si", 0.7979, 0.0989, 0.3439], ["Si", 0.8973, 0.7992, 0.3447], ["Si", 0.9988, 0.5007, 0.3442], ["C", 0.15, 0.05, 0.3094], ["C", 0.45, 0.15, 0.3094], ["C", 0.35, 0.45, 0.3094], ["C", 0.65, 0.55, 0.3094], ["C", 0.55, 0.85, 0.3094], ["C", 0.85, 0.95, 0.3094], ["C", 0.75, 0.25, 0.3094], ["C", 0.05, 0.35, 0.3094], ["C", 0.95, 0.65, 0.3094], ["C", 0.25, 0.75, 0.3094], ["Si", 0.0, 0.0, 0.275], ["Si", 0.3, 0.1, 0.275], ["Si", 0.2, 0.4, 0.275], ["Si", 0.5, 0.5, 0.275], ["Si", 0.4, 0.8, 0.275], ["Si", 0.7, 0.9, 0.275], ["Si", 0.6, 0.2, 0.275], ["Si", 0.9, 0.3, 0.275], ["Si", 0.8, 0.6, 0.275], ["Si", 0.1, 0.7, 0.275], ["C", 0.25, 0.25, 0.2407], ["C", 0.35, 0.95, 0.2407], ["C", 0.45, 0.65, 0.2407], ["C", 0.55, 0.35, 0.2407], ["C", 0.65, 0.05, 0.2407], ["C", 0.75, 0.75, 0.2407], ["C", 0.85, 0.45, 0.2407], ["C", 0.95, 0.15, 0.2407], ["C", 0.05, 0.85, 0.2407], ["C", 0.15, 0.55, 0.2407], ["Si", 0.1, 0.2, 0.2063], ["Si", 0.2, 0.9, 0.2063], ["Si", 0.3, 0.6, 0.2063], ["Si", 0.4, 0.3, 0.2063], ["Si", 0.5, 1.0, 0.2063], ["Si", 0.6, 0.7, 0.2063], ["Si", 0.7, 0.4, 0.2063], ["Si", 0.8, 0.1, 0.2063], ["Si", 0.9, 0.8, 0.2063], ["Si", 1.0, 0.5, 0.2063], ["C", 0.15, 0.05, 0.1719], ["C", 0.45, 0.15, 0.1719], ["C", 0.35, 0.45, 0.1719], ["C", 0.65, 0.55, 0.1719], ["C", 0.55, 0.85, 0.1719], ["C", 0.85, 0.95, 0.1719], ["C", 0.75, 0.25, 0.1719], ["C", 0.05, 0.35, 0.1719], ["C", 0.95, 0.65, 0.1719], ["C", 0.25, 0.75, 0.1719], ["Si", 0.0, 0.0, 0.1375], ["Si", 0.3, 0.1, 0.1375], ["Si", 0.2, 0.4, 0.1375], ["Si", 0.5, 0.5, 0.1375], ["Si", 0.4, 0.8, 0.1375], ["Si", 0.7, 0.9, 0.1375], ["Si", 0.6, 0.2, 0.1375], ["Si", 0.9, 0.3, 0.1375], ["Si", 0.8, 0.6, 0.1375], ["Si", 0.1, 0.7, 0.1375], ["C", 0.25, 0.25, 0.1031], ["C", 0.35, 0.95, 0.1031], ["C", 0.45, 0.65, 0.1031], ["C", 0.55, 0.35, 0.1031], ["C", 0.65, 0.05, 0.1031], ["C", 0.75, 0.75, 0.1031], ["C", 0.85, 0.45, 0.1031], ["C", 0.95, 0.15, 0.1031], ["C", 0.05, 0.85, 0.1031], ["C", 0.15, 0.55, 0.1031], ["Si", 0.1005, 0.1991, 0.0687], ["Si", 0.2007, 0.8995, 0.0686], ["Si", 0.3008, 0.6, 0.0687], ["Si", 0.4014, 0.2995, 0.0686], ["Si", 0.5013, 0.9997, 0.0686], ["Si", 0.6012, 0.6998, 0.0688], ["Si", 0.701, 0.3994, 0.0688], ["Si", 0.8006, 0.0992, 0.0687], ["Si", 0.9006, 0.7998, 0.0687], ["Si", 0.0003, 0.4993, 0.0688], ["C", 0.1521, 0.0494, 0.0335], ["C", 0.4537, 0.1501, 0.0335], ["C", 0.3525, 0.4504, 0.0338], ["C", 0.6535, 0.5502, 0.0341], ["C", 0.5532, 0.8497, 0.034], ["C", 0.8521, 0.9496, 0.0338], ["C", 0.7518, 0.2495, 0.034], ["C", 0.0512, 0.3491, 0.0339], ["C", 0.9512, 0.6492, 0.0341], ["C", 0.2521, 0.7498, 0.0333], ["Si", 0.0017, 0.9998, 0.9996], ["Si", 0.3039, 0.0997, 0.0002], ["Si", 0.2021, 0.3993, 0.0006], ["Si", 0.5054, 0.4992, 0.0005], ["Si", 0.4049, 0.8006, 0.0001], ["Si", 0.7034, 0.8988, 0.9994], ["Si", 0.6056, 0.1977, 0.999], ["Si", 0.9007, 0.2991, 1.0], ["Si", 0.8027, 0.6007, 0.9996], ["Si", 0.1001, 0.6992, 0.0001], ["Al", 0.9586, 0.9837, 0.7213], ["N", 0.2327, 0.5549, 0.6653], ["O", 0.7248, 0.5567, 0.7525], ["Al", 0.2191, 0.4464, 0.8641], ["Al", 0.1072, 0.206, 0.9296], ["N", 0.8333, 0.9686, 0.4442], ["N", 0.4672, 0.7618, 0.674], ["Al", 0.4445, 0.4582, 0.5697], ["N", 0.1368, 0.9897, 0.7415], ["Al", 0.8387, 0.6303, 0.5923], ["N", 0.4806, 0.1583, 0.9004], ["Al", 0.6277, 0.207, 0.8645], ["Al", 0.5234, 0.9483, 0.494], ["N", 0.0825, 0.2561, 0.6582], ["N", 0.2578, 0.2271, 0.5178], ["N", 0.5942, 0.1301, 0.5072], ["Al", 0.9999, 0.4939, 0.7813], ["N", 0.142, 0.4096, 0.8139], ["N", 0.3485, 0.5993, 0.8358], ["Al", 0.2699, 0.5364, 0.7875], ["N", 0.9286, 0.202, 0.5059], ["Al", 0.604, 0.173, 0.5662], ["Al", 0.9354, 0.3535, 0.6305], ["Al", 0.7762, 0.7389, 0.7657], ["N", 0.4388, 0.5867, 0.5246], ["N", 0.6012, 0.8134, 0.5305], ["Al", 0.7436, 0.5613, 0.6946], ["N", 0.6481, 0.5623, 0.4473], ["Al", 0.4707, 0.3594, 0.7173], ["Al", 0.4939, 0.4958, 0.86], ["N", 0.5704, 0.8562, 0.8977], ["N", 0.2844, 0.7659, 0.5915], ["Al", 0.9534, 0.1374, 0.5616], ["N", 0.2549, 0.2506, 0.9702], ["N", 0.9929, 0.4405, 0.7255], ["N", 0.1111, 0.506, 0.513], ["Al", 0.8993, 0.7939, 0.6511], ["Al", 0.6044, 0.7021, 0.9262], ["Al", 0.4116, 0.7733, 0.5472], ["Al", 0.4169, 0.5924, 0.6889], ["Al", 0.295, 0.0672, 0.5565], ["N", 0.0477, 0.8471, 0.9701], ["N", 0.6256, 0.0305, 0.6709], ["N", 0.3527, 0.1251, 0.7737], ["Al", 0.0831, 0.8293, 0.7759], ["Al", 0.9036, 0.795, 0.9254], ["N", 0.1126, 0.0356, 0.5811], ["Al", 0.2713, 0.7624, 0.8523], ["Al", 0.5207, 0.1828, 0.7912], ["N", 0.6449, 0.5455, 0.896], ["Al", 0.307, 0.5996, 0.9338], ["N", 0.3482, 0.4462, 0.444], ["N", 0.1453, 0.0444, 0.4449], ["N", 0.3576, 0.9516, 0.9702], ["N", 0.5563, 0.3515, 0.9702], ["Al", 0.4086, 0.2921, 0.9306], ["Al", 0.2897, 0.0827, 0.7187], ["Al", 0.0996, 0.2053, 0.4786], ["Al", 0.5061, 0.9995, 0.9265], ["Al", 0.6361, 0.8322, 0.6691], ["N", 0.8985, 0.8856, 0.7694], ["N", 0.0575, 0.8165, 0.5164], ["N", 0.1187, 0.6475, 0.7661], ["Al", 0.7897, 0.0702, 0.6399], ["N", 0.782, 0.7485, 0.699], ["Al", 0.9612, 0.2723, 0.7063], ["N", 0.4581, 0.6499, 0.9702], ["Al", 0.7015, 0.171, 0.7086], ["N", 0.147, 0.0487, 0.9065], ["N", 0.8206, 0.574, 0.5302], ["Al", 0.204, 0.9025, 0.9336], ["Al", 0.9919, 0.314, 0.8419], ["N", 0.3489, 0.4955, 0.7373], ["Al", 0.8127, 0.0952, 0.9268], ["N", 0.2464, 0.7389, 0.4457], ["N", 0.864, 0.9463, 0.8928], ["Al", 0.1672, 0.3694, 0.5523], ["Al", 0.2498, 0.3565, 0.6518], ["Al", 0.4272, 0.2219, 0.4881], ["N", 0.853, 0.4496, 0.9695], ["N", 0.9533, 0.1518, 0.9696], ["N", 0.5701, 0.4767, 0.6786], ["N", 0.6588, 0.0472, 0.9692], ["N", 0.0148, 0.7072, 0.6073], ["N", 0.8225, 0.5079, 0.6362], ["Al", 0.2824, 0.5626, 0.4869], ["Al", 0.9172, 0.3984, 0.5265], ["N", 0.28, 0.0005, 0.6624], ["Al", 0.0364, 0.9937, 0.8632], ["N", 0.0729, 0.359, 0.8972], ["N", 0.1619, 0.8921, 0.8271], ["N", 0.775, 0.0735, 0.5801], ["N", 0.0542, 0.3373, 0.438], ["Al", 0.4477, 0.0987, 0.6477], ["N", 0.544, 0.8606, 0.4416], ["N", 0.8657, 0.1424, 0.737], ["Al", 0.1116, 0.0672, 0.6415], ["N", 0.0065, 0.1317, 0.8234], ["N", 0.7927, 0.2528, 0.6595], ["N", 0.9499, 0.976, 0.6612], ["N", 0.9293, 0.6372, 0.8979], ["N", 0.7279, 0.7337, 0.823], ["O", 0.9506, 0.6485, 0.4423], ["N", 0.9907, 0.3266, 0.5754], ["Al", 0.1877, 0.6093, 0.612], ["N", 0.4552, 0.0775, 0.5893], ["N", 0.7416, 0.7891, 0.6148], ["N", 0.7684, 0.2518, 0.9012], ["N", 0.1503, 0.5476, 0.9702], ["N", 0.858, 0.441, 0.8196], ["N", 0.6109, 0.2767, 0.7475], ["N", 0.3762, 0.2427, 0.6811], ["Al", 0.7752, 0.1299, 0.4787], ["Al", 0.6957, 0.8998, 0.5725], ["Al", 0.694, 0.4087, 0.7866], ["Al", 0.7066, 0.4, 0.9284], ["Al", 0.6361, 0.6304, 0.5057], ["Al", 0.1524, 0.5407, 0.7169], ["Al", 0.9843, 0.652, 0.5045], ["N", 0.3591, 0.4474, 0.9039], ["N", 0.443, 0.1514, 0.436], ["Al", 0.8497, 0.066, 0.7922], ["Al", 0.337, 0.837, 0.6435], ["Al", 0.1036, 0.84, 0.5723], ["N", 0.2505, 0.7488, 0.9081], ["Al", 0.6664, 0.3927, 0.6353], ["Al", 0.6938, 0.8938, 0.8531], ["Al", 0.1903, 0.8873, 0.483], ["N", 0.7449, 0.2537, 0.4364], ["N", 0.3431, 0.9285, 0.5151], ["N", 0.5601, 0.3477, 0.8282], ["N", 0.6728, 0.0704, 0.8223], ["Al", 0.185, 0.066, 0.7951], ["N", 0.7529, 0.749, 0.9687], ["Al", 0.7991, 0.5946, 0.8556], ["N", 0.2761, 0.4339, 0.5943], ["N", 0.5928, 0.3565, 0.5821], ["Al", 0.9997, 0.5005, 0.9278]]}, "definitions": "The barrier for holes is the channel's valence edge less the insulator's, and that for electrons is the insulator's conduction edge less the channel's. By our own rule, the glass's valence edge passes over one filled level for every 20 anions, which in oxides usually puts it 0.2 to 0.7 eV under the highest, and with nitrogen can put it further. Its conduction edge passes over up to as many empty levels that are spread over fewer than ten atoms.", "run_times": ["r²SCAN and HSE06 on the channel's crystal in our DFT code (8 atoms): 9 s on 16 vCPUs (AMD EPYC).", "melt, quench and vibrations of the glass with PET-MAD, 6 runs (142 atoms): 3,089 to 3,964 s each on 4 vCPUs (AMD EPYC).", "r²SCAN relaxation of the glass in our DFT code, 6 runs (142 atoms): 77 to 174 s each on 16 vCPUs (AMD EPYC, Intel Xeon).", "levels of the glass in our DFT code, once with HSE06 and twice with dielectric-dependent PBE0, 6 runs (142 atoms): 147 to 551 s each on 16 vCPUs (AMD EPYC, Intel Xeon).", "melt and quench of the insulator on the channel with PET-MAD, 10 runs (268 atoms): 891 to 1,949 s each on 16 vCPUs (AMD EPYC, Intel Xeon).", "r²SCAN relaxation of the stack in our DFT code, 10 runs (268 atoms): 69 to 208 s each on 16 vCPUs (AMD EPYC, Intel Xeon)."]}